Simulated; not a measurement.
{"formula": "KSrMnO4", "space_group": "P2_12_12_1", "property": "magnetic ground state among collinear orders", "method": {"name": "r²SCAN+U (U = 1.7 eV on Mn)", "program": "dft", "known_error": "On oxides and halides with a U in our tests, it told rightly whether a magnet has a net moment or is an antiferromagnet in 158 of 184, missed measured ordered moments by 0.3 μB on average, and gave an order to 10 of 11 that really have none. Its competing phases and elements may have used any of our builds. Put on one zero, their energies agreed within 0.13 meV per atom in nine of ten, but about one magnetic run in fifty ended in another state."}, "notes": ["The moments are spins alone, and a site's is that within a sphere whose radius is about 0.4 of its atom's shortest bond.", "A label such as O1 counts that element's sites, in the structure's order.", "In our tests on oxides, the gap in r²SCAN with a U missed measured ones by 0.5 eV on average, and was about as often too wide as too narrow."], "caution": "Some of these results are doubtful; see the notes after them.", "structure": {"cell": {"a": 5.767, "b": 7.433, "c": 9.867}, "sites": [["K", "4a", 0.0132, 0.0934, 0.0793], ["Sr", "4a", 0.0203, 0.2512, 0.6965], ["Mn", "4a", 0.0147, 0.5244, 0.0836], ["O", "4a", 0.0074, 0.4335, 0.9261], ["O", "4a", 0.0687, 0.7455, 0.0657], ["O", "4a", 0.2353, 0.9823, 0.3328], ["O", "4a", 0.245, 0.4432, 0.1702]], "relaxed_in": "r²SCAN+U (U = 1.7 eV on Mn)", "starting_structure": "a calculated one from the Open Quantum Materials Database"}, "values": {"magnetic_order": "ferromagnetic", "kind_of_order_is_decided_in_this_method": false, "net_moment_μB_per_formula_unit": 2.0, "magnetisation_T": 0.22, "site_moments_μB": {"Mn": 1.53, "O1": 0.03, "O2": 0.04, "O4": 0.04}, "list_of_orders": [{"order": "parallel spins", "energy_meV_per_magnetic_atom": 0}, {"order": "spins opposed in all of the Mn–Mn pairs at 4.72 Å, all at 4.96 Å and none at 5.64 Å", "energy_meV_per_magnetic_atom": 0.0}, {"order": "spins opposed in half of the Mn–Mn pairs at 4.72 Å, all at 4.96 Å and half at 5.64 Å", "energy_meV_per_magnetic_atom": 0.1}, {"order": "spins opposed in all of the Mn–Mn pairs at 4.72 Å, half at 4.96 Å and half at 5.64 Å", "energy_meV_per_magnetic_atom": 0.2}]}, "ground_state": {"method": "r²SCAN+U", "program": "dft", "energy_above_hull_meV_per_atom": 0}, "notes_on_the_results": {"notes": ["By their coarse meshes of k-points, the list's energies can be several meV off.", "The lowest orders that were compared lie within 1 meV per magnetic atom of each other, so in this method the crystal would order only below about 10 K, if at all, unless other pairs of spins couple more strongly.", "The magnetic order is undecided, since the lowest states are too close to rank with confidence. One of them has opposed spins and no net moment, and the values are for another.", "This is the lowest state found from 13 collinear starts. The list's distances and energies, per Mn, are from rougher runs with fewer k-points, on the structure relaxed from parallel spins. With the full k-points, and relaxed only where that promised a gain, the best other state lies within 0.1 meV per Mn of it. The gap depends on the order: in r²SCAN+U and on the same k-points, another state, with opposed spins and no net moment, has a gap that is 0.16 eV wider. In the rougher runs, an opposed order at +0.6 meV per Mn has a gap in r²SCAN+U that is 0.32 eV wider than parallel spins'. The list leaves out further states, from +0.3 up.", "The electrons with a U may settle in several states, and this is the lowest that a search found in this cell."]}}